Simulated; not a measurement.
{"material": "amorphous Y₀.₈Sr₀.₂O₁.₀₂N₀.₂₅ on GaN", "family": "amorphous insulators on GaN and silicon carbide", "design": {"channel": "GaN", "host": "Y", "guest": "Sr", "share": 0.2, "nitrogen": 0.2}, "what": "one cell of amorphous Y₀.₈Sr₀.₂O₁.₀₂N₀.₂₅", "formula": "Sr9Y35N11O45", "method": "Quenched from the melt with the learned potential PET-MAD, which also gave the vibrations, and relaxed with its cell in r²SCAN (our DFT code). The gap with vibrations is from one snapshot, so its difference from the gap at rest is noisy. A gap is at Γ. It passes over one filled level for every 20 anions, and up to as many empty ones that are spread over fewer than ten atoms. The optical permittivity is from r²SCAN in VASP.", "check_against_measurements": {"summary": "Barriers for holes were compared with 18 photoemission values from three groups, mostly of simple oxides on GaN. A change of insulator within one group's values was 0.63 eV off, against 1.03 eV for predicting no change, but among the metal oxides alone it was hardly better than predicting no change. Barriers for electrons failed the same check (1.6 eV off, no better than no change), and oxynitrides, the interface's own dipole and the other properties are unchecked.", "properties": {"barrier for holes": {"bar": "missed, with an error in a change of 0.63 eV, where 0.5 was allowed and predicting no change gives 1.03", "least_change_taken_as_resolved": "0.65 eV"}}, "failed": {"barrier for electrons": "an error in a change of 1.63 eV, against a bar of 0.50 and 1.60 for predicting no change"}}, "known_limit": "Against 12 measured cases on GaN and SiC, ten of this method's conduction edges were within about 0.8 eV, as often high as low. MgO's was about 3 eV too low, and that of an oxide of Al and Ti 1.5 eV too high. So a change in the barrier for electrons between insulators was no better than predicting none.", "caveats": ["By our own rule, a cell is partly crystallised if its cations' strongest Bragg peak is over half a perfect crystal's. Glassy ones have 0.15 to 0.4 of it, and some lie between.", "The hybrid's gaps of these glasses can miss those of real films by about 2 eV either way. Silica's is 9.9 eV against a measured 8.9 (Afanas'ev and Stesmans, 2000), and MgO's barriers on GaN are 2.3 eV for holes and 0.1 for electrons, against a measured 1.2 and 2.8 (Supardan and colleagues, 2019)."], "quench_ps": 13.8, "partly_crystallised": false, "density_g_cm3": 4.724, "optical_permittivity_zz": 4.136, "gap_ev": {"r2scan": 2.194, "hse06": 2.951, "dielectric_dependent_pbe0": 3.61, "dielectric_dependent_pbe0_with_vibrations": 3.556}, "cations": {"Sr": {"anions_around": 5.333, "median_bond_angstrom": 2.545}, "Y": {"anions_around": 5.514, "median_bond_angstrom": 2.29}}, "largest_force_left_ev_angstrom": 0.042, "structure_from_learned_potential": {"lattice_angstrom": [[11.983, 0.0, 0.0], [0.0, 11.983, 0.0], [0.0, 0.0, 11.983]], "sites_fractional": [["O", 0.6666, 0.857, 0.8808], ["Sr", 0.2753, 0.0223, 0.392], ["Y", 0.714, 0.787, 0.0351], ["O", 0.2027, 0.9421, 0.7992], ["Sr", 0.348, 0.5111, 0.6176], ["N", 0.9183, 0.0998, 0.3623], ["Y", 0.5606, 0.2255, 0.7166], ["Sr", 0.2795, 0.0614, 0.9511], ["O", 0.1215, 0.1758, 0.6032], ["Y", 0.008, 0.2382, 0.4692], ["Y", 0.9381, 0.9165, 0.4177], ["O", 0.6672, 0.1665, 0.2869], ["O", 0.1292, 0.6783, 0.1737], ["O", 0.1166, 0.9801, 0.064], ["O", 0.6435, 0.7251, 0.1963], ["Y", 0.1721, 0.7737, 0.8592], ["O", 0.1726, 0.5568, 0.9246], ["Y", 0.0642, 0.5592, 0.7518], ["Y", 0.9551, 0.0032, 0.983], ["O", 0.5057, 0.5335, 0.4919], ["O", 0.6282, 0.2963, 0.5514], ["Y", 0.7363, 0.726, 0.3605], ["O", 0.6754, 0.0613, 0.5752], ["O", 0.3917, 0.4789, 0.9918], ["O", 0.5461, 0.4802, 0.2658], ["N", 0.9411, 0.9259, 0.6027], ["O", 0.7367, 0.7692, 0.5504], ["O", 0.9657, 0.0679, 0.8138], ["O", 0.1824, 0.4185, 0.7153], ["Y", 0.0474, 0.0827, 0.2248], ["Y", 0.5807, 0.011, 0.9338], ["Y", 0.5341, 0.4775, 0.8623], ["O", 0.2728, 0.6337, 0.4481], ["O", 0.7556, 0.9112, 0.3602], ["O", 0.8391, 0.6372, 0.0668], ["O", 0.502, 0.8322, 0.6374], ["Y", 0.7688, 0.0225, 0.2087], ["O", 0.3265, 0.3279, 0.5026], ["Y", 0.5062, 0.8498, 0.2408], ["Y", 0.9557, 0.7322, 0.1596], ["O", 0.6817, 0.1184, 0.8203], ["O", 0.4146, 0.3568, 0.7642], ["O", 0.832, 0.3412, 0.4193], ["Y", 0.0881, 0.0106, 0.6751], ["Sr", 0.0199, 0.2667, 0.7799], ["O", 0.7327, 0.5309, 0.5619], ["Y", 0.3711, 0.9534, 0.6881], ["Y", 0.2798, 0.2477, 0.6616], ["Sr", 0.4623, 0.3587, 0.1346], ["O", 0.2843, 0.4929, 0.2443], ["Y", 0.266, 0.3985, 0.8761], ["Y", 0.2531, 0.329, 0.3429], ["O", 0.5019, 0.5961, 0.7353], ["Y", 0.7846, 0.3825, 0.6672], ["O", 0.9249, 0.7301, 0.3347], ["N", 0.8949, 0.1286, 0.0998], ["Y", 0.6507, 0.4389, 0.4258], ["Y", 0.6792, 0.5467, 0.1534], ["N", 0.5333, 0.1861, 0.0234], ["N", 0.0241, 0.6562, 0.5805], ["O", 0.8679, 0.8793, 0.0962], ["N", 0.6151, 0.953, 0.1178], ["Y", 0.2765, 0.603, 0.0724], ["Y", 0.804, 0.5075, 0.9266], ["O", 0.3916, 0.2296, 0.2733], ["O", 0.3665, 0.7285, 0.2166], ["Sr", 0.4842, 0.1904, 0.4542], ["O", 0.4906, 0.9895, 0.3755], ["Y", 0.7027, 0.2463, 0.9656], ["Sr", 0.8464, 0.3051, 0.217], ["Y", 0.5063, 0.1029, 0.1898], ["Sr", 0.9132, 0.5313, 0.4543], ["Y", 0.7587, 0.1736, 0.458], ["Y", 0.183, 0.7469, 0.5621], ["O", 0.9991, 0.7341, 0.8191], ["N", 0.6729, 0.3664, 0.8174], ["N", 0.915, 0.4559, 0.7829], ["Y", 0.5903, 0.6598, 0.5914], ["Y", 0.8945, 0.7597, 0.6623], ["O", 0.1471, 0.1834, 0.3365], ["N", 0.8752, 0.2154, 0.6183], ["Y", 0.8155, 0.0609, 0.699], ["N", 0.4159, 0.1237, 0.6399], ["N", 0.7466, 0.3961, 0.0642], ["O", 0.7631, 0.5463, 0.316], ["O", 0.2129, 0.228, 0.8573], ["Sr", 0.4893, 0.759, 0.8495], ["Y", 0.4308, 0.6057, 0.3424], ["O", 0.5507, 0.7467, 0.4038], ["O", 0.284, 0.7703, 0.001], ["O", 0.4286, 0.9553, 0.8624], ["Y", 0.604, 0.9134, 0.5039], ["O", 0.2227, 0.9268, 0.5632], ["O", 0.0811, 0.4201, 0.3815], ["Y", 0.2291, 0.8556, 0.1597], ["Y", 0.1499, 0.5806, 0.3306], ["O", 0.1075, 0.9234, 0.3025], ["O", 0.3587, 0.9758, 0.1831], ["O", 0.2444, 0.6901, 0.7174], ["O", 0.6334, 0.6089, 0.9621]]}, "structure_after_r2scan": {"lattice_angstrom": [[11.78, 0.561, 0.027], [0.561, 12.177, -0.397], [0.027, -0.397, 11.738]], "sites_fractional": [["O", 0.7654, 0.8824, 0.8741], ["Sr", 0.268, 0.025, 0.4057], ["Y", 0.7269, 0.7771, 0.0311], ["O", 0.2137, 0.962, 0.7975], ["Sr", 0.3381, 0.5216, 0.621], ["N", 0.9098, 0.0842, 0.3552], ["Y", 0.5661, 0.2215, 0.7117], ["Sr", 0.2765, 0.0684, 0.9606], ["O", 0.142, 0.1605, 0.5682], ["Y", 0.9946, 0.2176, 0.4635], ["Y", 0.9505, 0.9058, 0.4081], ["O", 0.6379, 0.1421, 0.3007], ["O", 0.135, 0.6976, 0.1688], ["O", 0.1092, 0.946, 0.0372], ["O", 0.6669, 0.7239, 0.1957], ["Y", 0.175, 0.813, 0.8712], ["O", 0.1493, 0.549, 0.9605], ["Y", 0.0567, 0.5646, 0.7772], ["Y", 0.9241, 0.9635, 0.9593], ["O", 0.4969, 0.5417, 0.4933], ["O", 0.6225, 0.2997, 0.5437], ["Y", 0.7619, 0.7209, 0.3583], ["O", 0.6774, 0.0668, 0.575], ["O", 0.3986, 0.4705, 0.9917], ["O", 0.5469, 0.4858, 0.2636], ["N", 0.9672, 0.9109, 0.6026], ["O", 0.7453, 0.764, 0.5558], ["O", 0.9682, 0.065, 0.8181], ["O", 0.1862, 0.4306, 0.7256], ["Y", 0.0253, 0.0764, 0.204], ["Y", 0.6005, 0.0097, 0.9283], ["Y", 0.5288, 0.4787, 0.852], ["O", 0.2474, 0.6468, 0.4526], ["O", 0.7601, 0.903, 0.3637], ["O", 0.8482, 0.6168, 0.0492], ["O", 0.5173, 0.8421, 0.643], ["Y", 0.761, 0.0088, 0.2069], ["O", 0.301, 0.3349, 0.4924], ["Y", 0.5123, 0.839, 0.2422], ["Y", 0.9951, 0.6994, 0.0511], ["O", 0.6877, 0.1203, 0.8209], ["O", 0.4148, 0.3593, 0.7602], ["O", 0.8339, 0.3323, 0.4272], ["Y", 0.0943, 0.0237, 0.6689], ["Sr", 0.006, 0.2625, 0.8043], ["O", 0.7244, 0.5261, 0.5686], ["Y", 0.3769, 0.9631, 0.6886], ["Y", 0.2733, 0.2569, 0.6529], ["Sr", 0.4668, 0.3525, 0.1403], ["O", 0.284, 0.5002, 0.2429], ["Y", 0.2639, 0.396, 0.8853], ["Y", 0.2256, 0.345, 0.3272], ["O", 0.496, 0.6048, 0.7347], ["Y", 0.7836, 0.3749, 0.66], ["O", 0.9568, 0.7175, 0.3702], ["N", 0.8632, 0.1028, 0.0829], ["Y", 0.6525, 0.4408, 0.4228], ["Y", 0.6763, 0.5454, 0.1554], ["N", 0.5485, 0.173, 0.0342], ["N", 0.0092, 0.6597, 0.6296], ["O", 0.8782, 0.8516, 0.1038], ["N", 0.6122, 0.932, 0.1057], ["Y", 0.287, 0.6026, 0.0817], ["Y", 0.7926, 0.4882, 0.9219], ["O", 0.3723, 0.2336, 0.26], ["O", 0.3742, 0.7285, 0.2148], ["Sr", 0.4729, 0.1991, 0.4442], ["O", 0.4833, 0.9825, 0.375], ["Y", 0.7211, 0.2299, 0.987], ["Sr", 0.9038, 0.3669, 0.234], ["Y", 0.4906, 0.0892, 0.1865], ["Sr", 0.9166, 0.5389, 0.4947], ["Y", 0.7488, 0.1682, 0.45], ["Y", 0.1518, 0.7573, 0.5813], ["O", 0.0019, 0.7594, 0.8785], ["N", 0.6787, 0.3606, 0.8171], ["N", 0.9149, 0.4533, 0.7767], ["Y", 0.5874, 0.6675, 0.5903], ["Y", 0.8781, 0.7835, 0.6888], ["O", 0.0961, 0.2191, 0.2898], ["N", 0.8842, 0.2023, 0.6219], ["Y", 0.8229, 0.0596, 0.6966], ["N", 0.4178, 0.1266, 0.6346], ["N", 0.7626, 0.3895, 0.0725], ["O", 0.775, 0.536, 0.3169], ["O", 0.209, 0.2331, 0.8553], ["Sr", 0.4685, 0.7572, 0.8698], ["Y", 0.4136, 0.6092, 0.3486], ["O", 0.5608, 0.7433, 0.4043], ["O", 0.2984, 0.7572, 0.9916], ["O", 0.4412, 0.9589, 0.8678], ["Y", 0.6087, 0.9162, 0.504], ["O", 0.2317, 0.9198, 0.5651], ["O", 0.0589, 0.4562, 0.3474], ["Y", 0.2271, 0.8573, 0.1597], ["Y", 0.1191, 0.614, 0.3247], ["O", 0.1138, 0.9364, 0.3015], ["O", 0.348, 0.978, 0.173], ["O", 0.2374, 0.7026, 0.7298], ["O", 0.6272, 0.6141, 0.9592]]}, "run_times": ["r²SCAN and HSE06 on the channel's crystal in our DFT code (4 atoms): 11 s on 16 vCPUs (Intel Xeon).", "melt, quench and vibrations of the glass with PET-MAD, 6 runs (100 atoms): 846 to 2,064 s each on 4 vCPUs (AMD EPYC, Intel Xeon).", "r²SCAN relaxation of the glass in our DFT code, 6 runs (100 atoms): 187 to 1,008 s each on 16 vCPUs (Intel Xeon).", "levels of the glass in our DFT code, once with HSE06 and twice with dielectric-dependent PBE0, 6 runs (100 atoms): 358 to 815 s each on 16 vCPUs (Intel Xeon).", "melt and quench of the insulator on the channel with PET-MAD, 10 runs (281 atoms): 1,152 to 2,495 s each on 16 vCPUs (AMD EPYC, Intel Xeon).", "r²SCAN relaxation of the stack in our DFT code, 10 runs (371 atoms): 714 to 1,581 s each on 16 vCPUs (Intel Xeon)."]}